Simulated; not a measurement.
{"formula": "KHg2InSe4", "space_group": "I222", "property": "Bader charges", "method": {"name": "r²SCAN+rVV10, with Bader's analysis of the density", "program": "our DFT code", "known_error": "In our tests on over 100 crystals, our DFT code's and VASP's mean charges of an element differed by 0.01 e in the median, and by about 0.3 e at most, in perchlorates, where our DFT code's match a calculation with all the electrons."}, "notes": ["A Bader charge is not an oxidation state: in a salt it's usually smaller, and in an alloy it also counts how the atoms share the space.", "Our own script averages the atoms' charges, and gives any maximum of the density on a bond between two like atoms of a non-metal or metalloid to those atoms.", "The values leave out spin–orbit coupling.", "The remaining notes are on the crystal's structure and ground state.", "The gap in r²SCAN+rVV10 is typically 20 to 30% too narrow, by our tests."], "values": {"mean_charges_e": {"K": 0.84, "Hg": 0.37, "In": 1.13, "Se": -0.68}, "mean_basin_volumes_Å3": {"K": 22.5, "Hg": 26.9, "In": 20.0, "Se": 35.4}}, "structure": {"cell": {"a": 6.949, "b": 8.11, "c": 8.534}, "sites": [["K", "2a", 0, 0, 0], ["Hg", "4j", 0, 0.5, 0.1839], ["In", "2c", 0, 0, 0.5], ["Se", "8k", 0.2177, 0.1869, 0.3265]], "relaxed_in": "r²SCAN+rVV10", "starting_structure": "a calculated one from the Alexandria database"}, "ground_state": {"method": "r²SCAN+rVV10", "program": "our DFT code", "energy_above_hull_meV_per_atom": 18, "magnetic_order": "none"}, "run_times": {"this_property": ["Our DFT code, r²SCAN+rVV10 single point with Bader charges (8 atoms, 192 k-points): 44 s on 4 vCPUs (Intel Xeon)."]}}